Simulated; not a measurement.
{"material": "amorphous Zn₄₂Sn₃₇In₂₁ oxide", "nominal_atomic_percent": {"In": 8.48, "O": 59.6, "Sn": 14.95, "Zn": 16.97}, "how_its_cells_were_made": "The learned potential PET-MAD-S 1.6 cooled 6 melts of about 100 atoms (starting temperature 3100 to 3700 K) at 77 to 610 K/ps, with its pressure corrected to DFT's, to 45% of their starting temperature, and then to 300 K in a few ps. VASP, in r²SCAN+rVV10 without spin, then relaxed each glass's atoms and volume at 0 K. Springs kept the hot anions from pairing. So fast a quench leaves more disorder than a real glass has, and the composition may really crystallise or unmix.", "cells": 6, "density": {"method": "The volume that VASP's r²SCAN+rVV10 gave after the learned potential's quench.", "known_error": "It was 4% from the measured density (root mean square) in 45 oxide glasses and dense films.", "g_per_cm3": 6.36}, "thermal_conductivity": {"method": "Calculated by the harmonic theory of Allen and Feldman, in r²SCAN+rVV10 without spin, by our plane-wave PAW DFT code. That relaxed each cell's atoms again at its volume, to 0.003 eV/Å, and found its force constants by perturbation theory, at 500 eV and Γ. They were interpolated to 4×4×4 wavevectors, with the long-ranged forces of the Born charges. A mode's diffusivity sums its couplings to the others by the heat flux, and we gave that sum's delta function a Gaussian's standard deviation of 0.93 to 1 meV, which is four spacings of the lower half of the modes. The modes have Bose–Einstein statistics, and the structure is frozen at every temperature. Anharmonicity, the long free paths of sound waves, any electrons' heat and a film's interfaces are left out.", "known_error": "It usually reads low, and it failed its check on films. For about 55 bulk oxide glasses at room temperature, it gave a median 0.8 of the measured value, and 0.65 to 1.1 for eight in ten. About a quarter of those were measured as diffusivities, which we multiplied by our own heat capacities. For 19 oxide and nitride films the median was 0.8 too, but that range was 0.5 to 1.6, and it predicted the changes between one laboratory's films no better than assuming none. In–Zn and In–Ga–Zn oxides read 0.45 to 0.75, and no oxide of Hf or Zr could be checked. Other temperatures are nearly unchecked, and the cold values can be much lower still, as Si₃N₄'s was at 100 K.", "numerical_tests": "In tests on three to fourteen oxide cells each, other k-points, a higher cutoff or HSE06 moved the value at 300 K by under 2%. Twice the atoms moved Al₂O₃'s by 2%, and SiO₂'s by −1 ± 8%. VASP's force constants, with our own sum, agreed within 3% in two cells.", "cautions": ["Some of these results are doubtful; see the notes after them."], "at_300_k_w_per_m_k": 0.801, "its_standard_error_over_the_cells": 0.02, "by_cell_at_300_k_w_per_m_k": {"1": 0.826, "2": 0.745, "3": 0.744, "4": 0.832, "5": 0.836, "6": 0.823}, "thermal_diffusivity_at_300_k_mm2_per_s": 0.31, "by_temperature_w_per_m_k": {"100 K": 0.454, "150 K": 0.595, "200 K": 0.691, "250 K": 0.756, "300 K": 0.801, "400 K": 0.855, "500 K": 0.884, "600 K": 0.902}, "notes_on_the_results": {"cautions": ["In cell 2, the Bragg reflections are near or over our limit for a glass, so there may be some crystalline order."]}}, "minimum_thermal_conductivity": {"method": "Cahill and Pohl's formula, for comparison, with the speeds of sound from Voigt's averages of VASP's r²SCAN+rVV10 elastic constants. For those a learned potential proposed how the ions follow a strain.", "known_error": "For about 75 oxides and nitrides, the value at 300 K was a median 1.0 times the measured one, and 0.7 to 1.6 for eight in ten. Such cells' Young's moduli average about a fifth under the measured ones, so the speeds are probably a tenth low.", "longitudinal_and_transverse_speeds_km_per_s": [5.16, 2.57], "at_300_k_w_per_m_k": 0.94, "at_high_temperature_w_per_m_k": 1.1}, "thermodynamics": {"method": "Our harmonic sums over the same r²SCAN+rVV10 modes of our DFT code, at constant volume.", "known_error": "They weren't checked against measurements. They leave out anharmonicity, expansion, the glass transition and the configurational entropy.", "heat_capacity_j_per_g_k": {"100 K": 0.183, "150 K": 0.265, "200 K": 0.327, "250 K": 0.373, "300 K": 0.406, "400 K": 0.447, "500 K": 0.47, "600 K": 0.484}, "vibrational_entropy_at_300_k_j_per_k_and_mole_of_atoms": 21.8, "zero_point_energy_mev_per_atom": 62.6}, "vibrations": {"method": "Our sums over the same harmonic r²SCAN+rVV10 modes and Allen–Feldman diffusivities of our DFT code, with the cells pooled. A participation ratio is 1 where all atoms share a mode's energy equally.", "known_error": "They weren't checked against measurements. In four cells of various glasses, VASP's wavenumbers agreed within about 5 cm⁻¹ (root mean square). So small a cell describes the lowest band poorly, and overstates a localised mode's participation ratio.", "columns": ["per cent of the modes", "their mean diffusivity in mm²/s", "per cent of the conductivity at 300 K", "their mean participation ratio at Γ", "per cent of the infrared intensity at Γ, by the Born charges of every cell"], "by_wavenumber_per_cm": {"0 to 50": [1.9, 0.84, 6.4, 0.19, 0.3], "50 to 100": [9.1, 0.463, 17.1, 0.29, 1.3], "100 to 150": [12.3, 0.391, 19.2, 0.33, 2.3], "150 to 200": [9.8, 0.376, 14.3, 0.37, 4.1], "200 to 250": [9.2, 0.301, 10.4, 0.39, 6.1], "250 to 300": [7.7, 0.215, 6.0, 0.36, 6.8], "300 to 350": [6.1, 0.206, 4.2, 0.29, 11.6], "350 to 400": [5.8, 0.218, 4.1, 0.25, 14.6], "400 to 450": [6.4, 0.235, 4.4, 0.26, 13.5], "450 to 500": [6.5, 0.245, 4.4, 0.26, 11.9], "500 to 550": [6.1, 0.227, 3.5, 0.25, 8.8], "550 to 600": [6.0, 0.21, 2.9, 0.21, 7.0], "600 to 650": [4.9, 0.177, 1.8, 0.17, 4.8], "650 to 700": [4.1, 0.126, 1.0, 0.12, 3.3], "700 to 750": [2.9, 0.081, 0.4, 0.08, 2.5], "750 to 800": [1.0, 0.037, 0.1, 0.04, 1.1], "800 to 850": [0.2, 0.015, 0.0, 0.03, 0.2]}}, "dielectric_response": {"method": "Perturbation theory in r²SCAN+rVV10 by our DFT code, on a shifted 2×2×2 mesh, with the ions' part from the harmonic modes at Γ. One soft mode can dominate that part in a cell, so these are medians over every cell.", "known_error": "These weren't themselves checked against measurements. In 356 oxide cells both constants were a median 2% above those of a method in VASP, whose static constant erred by about 25% against measured oxides. That one was 1.6 to 1.8 times too high for five of nine films with much La or Zr, and only 0.4 to 0.6 of the four highest measured constants, those of Nb₂O₅, SrTa₂O₆, LaLuO₃ and a bismuth borate.", "electronic_dielectric_constant": 4.35, "static_dielectric_constant": 15.3, "mean_born_charges_e": {"In": 3.28, "O": -2.1, "Sn": 4.03, "Zn": 2.17}}, "notes_on_the_results": {"remarks": ["1 of the 6 melts showed Bragg peaks at first, and ended amorphous only when cooled again, faster."]}, "run_times": ["r²SCAN+rVV10 relaxation, perturbation theory with a field and Allen–Feldman sums in our DFT code, 6 runs (99 to 104 atoms): 568 to 896 s each on 16 vCPUs (AMD EPYC)."]}